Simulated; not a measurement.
{"material": "amorphous SiO₂/largely crystalline HfO₂ with an oxide layer of Pa, at 3.6×10¹⁴ cations/cm²", "family": "thinner and thicker dipole layers between amorphous silica and largely crystalline hafnia", "design": {"dopant": "Pa", "codopant": null, "share": 50, "cations": 4}, "added_cations_1e14_per_cm2": {"Pa": 3.63}, "method": "Learned potentials made this structure. NEP89 quenched the two films, and PET-MAD relaxed them, and then, with every mass set to 25 u, melted the middle of the stack at 5000 K, held it at 3200 K for 4.5 ps, cooled it to 1400 K in 9 ps and then to 100 K, and relaxed it. r²SCAN at 500 eV (PAW, Γ point, dipole correction) then relaxed it for up to 12 steps, towards 0.12 eV/Å. Atoms tagged 0 stayed where the potentials put them, and those tagged 2 moved as one body. The undoped stacks' and crystalline oxides' values were calculated beforehand in the DFT code, with the same PAW files. A threshold shift is the vacuum step of a blank, which is the same stack with a layer of HfO₂, less this stack's. The blank's layer has as many cations as this one. What HSE06 adds to the blank is taken from a blank with eight. No cell was tested for whether bonds still join the silica to the hafnia.", "check_against_measurements": "At this dose the method failed its check. With La, Al and Y, mean shifts from the blank were 0.165 V off, where predicting no shift gives 0.166, though the three came out in the measured order. From the stack with no layer, which wasn't the check's zero, they were 0.05 V off. The measured values were interpolated or scaled from other doses, and the other elements and quantities are unchecked at this one. No measured shift was compared for Pa.", "limits": "There is no silicon channel, gate metal or fixed charge, and the layer was put at the interface by hand. The potentials have no explicit long-range electrostatics. PET-MAD's energies favour large dipoles more than r²SCAN's do, so it probably exaggerates differences between layers. The slab's free faces can set its gap. The melt's height is fixed by an assumed volume for each oxide, which the added thickness mostly repeats.", "note": "This is one small glass. Its step scatters from glass to glass by 0.6 to 1.2 V, depending on the layer, so only the mean of many is a prediction. A state's shares are as the DFT code divides it among the atoms, and another division would give other shares.", "zero_of_the_shifts": "The blank only adds HfO₂ to HfO₂, which should shift nothing, yet its vacuum step lies 0.21 ± 0.05 V from that of the stack with no layer, for an unknown cause. So the zero of these shifts is unsure by about that much, and those from the blank were mostly more negative than the measured ones.", "threshold_shift_of_all_cells_V": {"mean": -0.233, "standard_error": 0.067, "cells": 126, "mean_from_the_stack_with_no_layer": -0.027}, "r2SCAN": {"vacuum_step_hafnia_less_silica_eV": -1.133, "slab_gap_eV": 2.864, "highest_filled_state_shares": {"O": 0.94, "Si": 0.0, "Hf": 0.05, "Pa": 0.01}, "lowest_empty_state_shares": {"O": 0.13, "Si": 0.0, "Hf": 0.01, "Pa": 0.86}, "threshold_shift_V": 0.474, "largest_force_left_eV_per_angstrom": 3.239, "dopants": {"Pa": {"effective_coordination_number": 4.77, "oxygen_bond_angstrom": 2.139, "share_of_its_oxygens_on_Si": 0.37, "share_of_its_oxygens_on_Hf": 0.58}}, "Si_O_Si_bridges": 43, "oxygens_on_one_Si": 10, "O_O_bonds": 0}, "structure_from_the_learned_potentials": {"cell_angstrom": [10.5, 10.5, 28.0], "elements": "O O Si O O Si O O O O Si Si O Si O O Si Si Si O Si O O O Si Si O O O O Si Si O O O O Si O O O O O Si O Si Si O Si O O O O Si O O O O O O O O Si O Si Si Si O O Si O O O O O Hf O O O O O O Hf Hf Hf Hf O Hf Hf O O O O O O O Hf O Hf O O O O O O Hf O Hf Hf O O Hf O Hf O O O O O Hf Hf Hf O O Hf O O O Hf O O O Hf Hf O O Hf O O O O Hf Hf O O O Pa O Pa Pa O O O O O Pa O O O", "tags": "10011100110111100111001010010100011010000001010000110001011001111111010121122121211112211111222221211221122211222122111111112222111221221211222211111111111111", "positions_angstrom": [[6.727, 4.933, 16.732], [4.109, 6.675, 7.314], [1.584, 4.051, 7.837], [8.861, 9.169, 12.392], [7.126, 5.481, 10.993], [9.37, 2.61, 10.88], [2.352, 7.379, 5.561], [8.678, 5.124, 7.454], [2.61, 9.853, 9.772], [9.072, 1.028, 11.116], [1.629, 8.667, 6.281], [8.343, 5.102, 11.955], [0.316, 7.28, 13.186], [1.981, 8.404, 9.504], [7.989, 1.225, 13.672], [1.655, 8.47, 7.908], [7.398, 9.168, 8.37], [3.272, 6.595, 11.41], [4.672, 2.393, 11.227], [3.169, 3.033, 11.436], [3.836, 0.393, 6.139], [2.869, 3.189, 7.369], [1.816, 5.853, 11.615], [0.127, 3.354, 7.673], [1.916, 3.027, 10.399], [7.943, 5.652, 6.09], [7.91, 9.407, 5.27], [0.708, 7.961, 10.472], [6.96, 10.434, 7.45], [3.159, 7.403, 9.998], [5.672, 6.67, 7.734], [6.789, 10.482, 5.829], [5.194, 10.15, 5.589], [2.124, 1.766, 9.399], [3.378, 7.459, 12.803], [5.534, 3.272, 6.495], [0.472, 6.784, 11.613], [0.074, 8.82, 5.793], [6.182, 8.06, 8.43], [6.534, 6.389, 6.402], [7.602, 4.289, 5.218], [2.514, 9.981, 5.887], [3.943, 3.288, 6.14], [4.498, 1.075, 10.292], [9.007, 8.393, 5.996], [6.451, 0.936, 13.194], [3.984, 0.674, 7.744], [2.973, 6.073, 6.308], [8.116, 2.613, 7.121], [3.692, 1.853, 5.385], [0.439, 2.892, 10.998], [1.863, 4.324, 9.415], [9.042, 3.619, 7.969], [3.614, 4.779, 5.486], [7.008, 1.477, 5.185], [4.555, 5.661, 11.152], [8.846, 6.849, 5.443], [8.781, 3.255, 9.513], [8.655, 3.509, 12.035], [8.65, 8.45, 7.594], [5.913, 5.393, 8.702], [3.323, 0.694, 9.244], [6.677, 10.489, 11.881], [8.142, 10.157, 11.307], [2.919, 0.781, 15.703], [5.761, 5.015, 10.282], [9.609, 5.946, 11.364], [5.568, 3.425, 10.349], [7.038, 2.917, 5.955], [7.916, 9.538, 9.833], [1.665, 5.462, 7.059], [1.324, 0.831, 16.077], [0.418, 6.057, 22.809], [3.884, 2.556, 19.141], [2.72, 7.884, 18.557], [8.058, 7.798, 20.8], [5.337, 0.803, 20.995], [9.094, 4.339, 17.239], [8.102, 2.546, 22.754], [1.107, 4.36, 17.174], [0.412, 2.557, 22.814], [10.269, 9.492, 17.279], [10.384, 6.096, 17.407], [8.207, 4.353, 15.302], [5.231, 6.165, 17.485], [0.41, 9.56, 22.815], [6.81, 4.298, 22.382], [7.647, 7.96, 18.771], [4.086, 4.356, 17.135], [1.452, 6.312, 18.692], [1.479, 9.594, 18.366], [6.607, 6.097, 19.026], [8.058, 4.296, 20.796], [8.102, 9.543, 22.76], [5.337, 4.303, 20.992], [1.56, 7.808, 22.386], [0.087, 0.805, 20.998], [10.354, 2.659, 17.359], [2.808, 7.814, 20.799], [9.338, 0.825, 17.216], [9.174, 2.615, 19.115], [8.058, 0.795, 20.802], [5.337, 7.806, 20.994], [1.438, 2.323, 18.588], [2.628, 4.244, 18.588], [0.085, 7.808, 20.999], [4.222, 2.553, 21.281], [6.808, 7.798, 22.385], [3.743, 7.487, 16.803], [0.998, 7.82, 16.382], [1.558, 0.808, 22.389], [8.107, 6.042, 22.755], [9.473, 2.552, 21.283], [3.865, 9.505, 19.216], [5.661, 2.551, 22.809], [2.853, 9.559, 22.759], [9.528, 9.505, 15.246], [6.261, 7.921, 17.208], [7.744, 4.408, 18.735], [7.766, 0.774, 18.636], [5.608, 9.463, 15.942], [9.424, 6.105, 15.449], [7.984, 5.516, 13.49], [2.738, 0.751, 18.801], [2.809, 4.306, 20.796], [2.858, 6.058, 22.75], [2.856, 2.561, 22.758], [9.475, 6.052, 21.283], [6.701, 2.644, 18.329], [6.509, 0.484, 16.883], [3.949, 6.081, 19.104], [9.471, 9.555, 21.286], [6.807, 0.798, 22.386], [9.263, 9.6, 19.112], [5.665, 6.051, 22.806], [4.225, 6.054, 21.277], [9.224, 5.98, 19.134], [0.087, 4.302, 20.998], [0.899, 1.872, 13.324], [9.093, 7.844, 17.333], [1.563, 4.305, 22.384], [4.221, 9.555, 21.284], [5.66, 9.551, 22.812], [2.808, 0.812, 20.802], [3.832, 0.721, 17.118], [10.058, 0.923, 14.125], [6.748, 9.665, 19.122], [5.334, 2.527, 16.519], [2.154, 8.12, 14.494], [6.636, 3.052, 15.062], [6.875, 8.311, 14.741], [5.463, 2.112, 12.602], [3.643, 2.094, 15.117], [5.71, 0.222, 14.412], [8.742, 7.79, 14.178], [3.486, 9.775, 15.236], [9.599, 2.879, 15.348], [1.284, 9.664, 13.757]]}, "structure_after_r2SCAN": {"cell_angstrom": [10.5, 10.5, 28.0], "elements": "O O Si O O Si O O O O Si Si O Si O O Si Si Si O Si O O O Si Si O O O O Si Si O O O O Si O O O O O Si O Si Si O Si O O O O Si O O O O O O O O Si O Si Si Si O O Si O O O O O Hf O O O O O O Hf Hf Hf Hf O Hf Hf O O O O O O O Hf O Hf O O O O O O Hf O Hf Hf O O Hf O Hf O O O O O Hf Hf Hf O O Hf O O O Hf O O O Hf Hf O O Hf O O O O Hf Hf O O O Pa O Pa Pa O O O O O Pa O O O", "tags": "10011100110111100111001010010100011010000001010000110001011001111111010121122121211112211111222221211221122211222122111111112222111221221211222211111111111111", "positions_angstrom": [[7.136, 5.395, 16.486], [4.109, 6.675, 7.314], [1.584, 4.051, 7.837], [8.919, 9.243, 12.286], [7.263, 5.58, 10.899], [9.408, 2.722, 10.891], [2.352, 7.379, 5.561], [8.678, 5.124, 7.454], [2.851, 9.792, 9.778], [9.076, 1.148, 11.057], [1.629, 8.667, 6.281], [8.48, 5.316, 11.892], [0.446, 7.659, 13.057], [2.118, 8.404, 9.448], [8.206, 1.363, 13.612], [1.655, 8.47, 7.908], [7.398, 9.168, 8.37], [3.383, 6.72, 11.364], [4.779, 2.472, 11.225], [3.253, 3.071, 11.438], [3.836, 0.393, 6.139], [2.869, 3.189, 7.369], [1.933, 5.967, 11.651], [0.127, 3.354, 7.673], [1.975, 2.99, 10.444], [7.943, 5.652, 6.09], [7.91, 9.407, 5.27], [0.846, 8.049, 10.419], [6.96, 10.434, 7.45], [3.238, 7.301, 9.837], [5.672, 6.67, 7.734], [6.789, 10.482, 5.829], [5.194, 10.15, 5.589], [2.155, 1.702, 9.477], [3.426, 7.827, 12.55], [5.534, 3.272, 6.495], [0.612, 6.933, 11.594], [0.074, 8.82, 5.793], [6.182, 8.06, 8.43], [6.534, 6.389, 6.402], [7.602, 4.289, 5.218], [2.514, 9.981, 5.887], [3.943, 3.288, 6.14], [4.613, 1.165, 10.274], [9.007, 8.393, 5.996], [6.622, 1.125, 13.206], [3.984, 0.674, 7.744], [2.973, 6.073, 6.308], [8.116, 2.613, 7.121], [3.692, 1.853, 5.385], [0.518, 2.806, 11.184], [1.805, 4.261, 9.446], [9.042, 3.619, 7.969], [3.614, 4.779, 5.486], [7.008, 1.477, 5.185], [4.686, 5.772, 11.23], [8.846, 6.849, 5.443], [8.856, 3.35, 9.531], [8.782, 3.701, 12.041], [8.65, 8.45, 7.594], [5.913, 5.393, 8.702], [3.423, 0.704, 9.275], [6.752, 10.628, 11.915], [8.172, 10.253, 11.27], [3.015, 1.47, 15.272], [5.84, 5.102, 10.304], [9.792, 6.048, 11.298], [5.645, 3.517, 10.352], [7.038, 2.917, 5.955], [7.888, 9.621, 9.816], [1.665, 5.462, 7.059], [1.624, 1.357, 16.322], [0.955, 6.587, 22.458], [4.453, 2.946, 18.613], [3.202, 8.42, 18.268], [8.595, 8.328, 20.449], [5.875, 1.333, 20.644], [9.54, 4.746, 16.895], [8.64, 3.076, 22.404], [1.542, 4.868, 16.798], [0.95, 3.087, 22.463], [10.777, 10.075, 16.98], [10.882, 6.606, 16.991], [8.522, 4.654, 15.072], [5.732, 6.684, 17.245], [0.948, 10.09, 22.464], [7.348, 4.828, 22.031], [8.199, 8.475, 18.443], [4.501, 4.983, 16.876], [1.962, 6.798, 18.332], [1.914, 10.027, 18.203], [7.112, 6.593, 18.745], [8.595, 4.826, 20.446], [8.64, 10.073, 22.41], [5.874, 4.833, 20.641], [2.097, 8.338, 22.035], [0.625, 1.335, 20.647], [10.862, 3.118, 17.104], [3.345, 8.344, 20.448], [9.662, 1.31, 16.864], [9.68, 3.084, 18.81], [8.595, 1.325, 20.451], [5.874, 8.336, 20.643], [1.924, 3.006, 18.452], [3.025, 4.834, 18.248], [0.623, 8.338, 20.648], [4.759, 3.084, 20.93], [7.346, 8.328, 22.034], [4.358, 8.239, 16.586], [1.474, 8.294, 16.08], [2.095, 1.338, 22.038], [8.644, 6.572, 22.404], [10.011, 3.082, 20.932], [4.373, 10.086, 18.836], [6.198, 3.081, 22.458], [3.391, 10.089, 22.408], [10.32, 9.968, 14.855], [6.767, 8.407, 16.998], [8.239, 4.922, 18.415], [8.181, 1.313, 18.344], [5.829, 9.98, 16.096], [9.765, 6.475, 15.17], [8.146, 5.858, 13.378], [3.131, 1.262, 18.383], [3.346, 4.836, 20.445], [3.396, 6.588, 22.399], [3.393, 3.091, 22.407], [10.013, 6.582, 20.932], [7.154, 3.207, 18.163], [6.806, 1.08, 16.817], [4.437, 6.672, 18.812], [10.009, 10.085, 20.936], [7.344, 1.328, 22.035], [9.801, 10.054, 18.774], [6.202, 6.582, 22.455], [4.763, 6.585, 20.926], [9.74, 6.552, 18.719], [0.625, 4.833, 20.647], [1.624, 2.112, 13.848], [9.502, 8.446, 16.809], [2.1, 4.835, 22.033], [4.758, 10.085, 20.934], [6.198, 10.081, 22.462], [3.346, 1.342, 20.452], [4.147, 0.973, 16.602], [10.382, 1.422, 13.855], [7.283, 10.145, 18.86], [5.636, 3.018, 16.478], [2.106, 8.91, 13.947], [7.014, 3.35, 14.974], [7.157, 8.82, 14.603], [5.618, 2.276, 12.578], [3.914, 2.832, 15.167], [5.782, 0.534, 14.42], [8.928, 8.2, 14.23], [3.246, 10.461, 14.663], [10.035, 3.256, 14.981], [1.291, 10.344, 12.9]]}, "run_times": ["melt and quench of 2 cells with the learned potential PET-MAD, 64 runs (158 atoms): 2,570 to 5,644 s each on 4 vCPUs (AMD EPYC, Intel Xeon).", "r²SCAN relaxation, 128 runs (158 atoms): 248 to 4,506 s each on 16 vCPUs (AMD EPYC, Intel Xeon).", "HSE06 single point, 4 runs (158 atoms): 393 to 903 s each on 16 vCPUs (AMD EPYC, Intel Xeon)."]}